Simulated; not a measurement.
{"reaction": "[Mg(SiMe3)2]2 → 2 Mg(SiMe3)2", "what": "Splitting the dimer of bis(trimethylsilyl)magnesium, in the gas", "ligands": {"SiMe3": "trimethylsilyl"}, "about": "Each species is calculated as one uncharged molecule in vacuum, in its lowest form found, whatever its form in a real solid, liquid or vapour. Molecules are chosen to fill series, and some have never been made.", "series": ["Splitting the dimer of MgZ2, in the gas"], "method": {"program": "The DFT code, in Gaussian basis sets, with all electrons and scalar relativity (X2C).", "structures": "Shapes, conformers and spins were searched with the learned potential OrbMol-v2. The lowest few of each spin were then relaxed in PBE0-D3(BJ), which also gave the harmonic vibrations. That used x2c-TZVPPall on C and H, and the energies' basis on other atoms.", "energies": "Single points on those structures, each with a search for lower electronic states, in x2c-TZVPPall (quadruple zeta from K on) with added diffuse functions, and with no counterpoise correction. Open shells are unrestricted, and so is a singlet where that lowers it. Each species has the spin that is lowest in ωB97M-V, which is the main method. ωB97M(2) is a double hybrid.", "thermal_terms": "An ideal gas at 1 bar, of rigid rotors with PBE0-D3(BJ)'s unscaled harmonic vibrations. The entropy of modes under about 100 cm⁻¹ is damped by Grimme's formula. Only one conformer counts, so entropies and free energies of floppy molecules are rough. All the methods share these terms, and the spin–orbit shift.", "charges_and_bond_orders": "Intrinsic charges and spin populations come from the DFT code's own form of intrinsic atomic orbitals, and bond orders are Wiberg–Mayer indices in similar orbitals.", "spin_orbit_coupling": "Only degenerate radicals' first-order lowering is counted, from their PBE0 orbitals, or for a free atom from the DFT code's built-in PBE atom."}, "check_against_measurements": "This reaction counts as unchecked, as the check had too few cases like it. On 20 measured enthalpies of splitting dimers (halides of Li, Na, K, Al, Ga, In, Sn and Fe, and Al2Me6), ωB97M-V is off by a mean of 5 kJ/mol (3.1%), and passes the marks that were set beforehand.", "check_of_the_search": "Of 139 random reactions that were searched again, with 2.5 times the effort and other random starts, 0 of 263 species and 2 of 32 saddles came out over 4 kJ/mol lower. The largest fall in a barrier was 41 kJ/mol (13%). The reaction enthalpies moved by a mean of 0.1 kJ/mol (0.04%). That leaves out 1 whose repeat hadn't ended.", "products_less_reactants": {"enthalpy_at_298_K_kJ_per_mol": {"ωB97M-V": 70.0, "PBE0-D3(BJ)": 91.8, "r²SCAN-D4": 87.4, "ωB97M(2)": 63.3}, "agreement": "The 4 values agree on its sign. They span 29 kJ/mol, or 41% of ωB97M-V's.", "its_parts_kJ_per_mol": {"ωB97M-V electronic energy": 75.0, "spin–orbit shift": 0.0, "PBE0-D3(BJ) zero-point energy": -2.8, "heating to 298 K": -2.2}, "PBE0-D3(BJ)_entropy_at_298_K_J_per_mol_K": 184, "ωB97M-V_Gibbs_energy_at_1_bar_kJ_per_mol": {"298 K": 15, "500 K": -26, "700 K": -66}, "D3(BJ)_dispersion's_part_of_PBE0's_value_kJ_per_mol": 44.7}, "ceilings_on_the_rate": {"method": "A rough ceiling, as no path was searched: the equilibrium constant, times the rate at which the two products would rejoin if every collision of hard spheres 5 Å across did so, and at most kT/h. A barrier to rejoining, a change of spin or the need to line up makes the real rate lower, perhaps by powers of ten. It's the forward rate alone, in the high-pressure limit, so a small molecule at a reactor's pressure can be far slower, and a surface far faster. The rates aren't checked against measurements, and an error of 10 kJ/mol changes one 8-fold at 300 °C. The methods share their entropies, whose error can be tenfold too, and isn't in the spread.", "200 °C": {"log10_of_the_rate_per_s": {"ωB97M-V": 11.5, "PBE0-D3(BJ)": 9.1, "r²SCAN-D4": 9.6, "ωB97M(2)": 12.3}, "spread_across_methods_in_powers_of_ten": 3.1, "in_ωB97M-V": {"set_by": "the products' parting", "ΔH_kJ_per_mol": 67, "log10_of_the_prefactor_of_exp(−ΔH/RT)_per_s": 19.0}}, "300 °C": {"log10_of_the_rate_per_s": {"ωB97M-V": 12.9, "PBE0-D3(BJ)": 11.0, "r²SCAN-D4": 11.4, "ωB97M(2)": 13.1}, "spread_across_methods_in_powers_of_ten": 2.1, "at the cap that kT/h sets": ["ωB97M(2)"], "in_ωB97M-V": {"set_by": "the products' parting", "ΔH_kJ_per_mol": 66, "log10_of_the_prefactor_of_exp(−ΔH/RT)_per_s": 18.9}}, "400 °C": {"log10_of_the_rate_per_s": {"ωB97M-V": 13.1, "PBE0-D3(BJ)": 12.2, "r²SCAN-D4": 12.6, "ωB97M(2)": 13.1}, "spread_across_methods_in_powers_of_ten": 0.9, "at the cap that kT/h sets": ["ωB97M-V", "ωB97M(2)"]}}, "species": [{"species": "[Mg(SiMe3)2]2", "name": "bis(trimethylsilyl)magnesium dimer", "formula": "C12H36Mg2Si4", "spin": "singlet", "starts_relaxed": {"by the learned potential": 84, "by DFT, until clearly higher": 4}, "in_PBE0-D3(BJ)": {"bonds_to_the_centre": [{"ligand": "SiMe3", "count": 2, "distances_Å": {"Mg–Si": 2.59}, "bond_order": 0.55, "relaxed_force_constant_N_per_m": 93, "ligand's_intrinsic_charge_e": -0.51}, {"ligand": "SiMe3", "count": 2, "binds": "bridging", "distances_Å": {"Mg–Si": [2.776, 2.809]}, "sum_of_those_bonds'_orders": 0.47, "ligand's_intrinsic_charge_e": -0.63}], "angles_degrees": {"Si–Mg–Si": [114, 118, 127]}, "distance_between_the_centres_Å": 2.784, "bond_order_between_the_centres": 0.06, "centre's_charge_e": {"intrinsic": 1.14, "Bader": 1.43}, "dipole_moment_D": 0.62, "highest_filled_level_eV": -5.58, "orbital_gap_eV": 3.77, "zero_point_energy_kJ_per_mol": 1167.7, "entropy_at_298_K_J_per_mol_K": 916, "strongest_harmonic_infrared_bands_[cm⁻¹,km/mol]": [[849, 543], [852, 617], [1261, 146], [3028, 193], [3107, 159]], "atoms_Å": "Mg 0.000 0.000 0.000; C 2.040 -2.338 -2.129; Si 2.154 -1.339 -0.525; C 3.684 -0.235 -0.684; C 2.529 -2.581 0.856; H 1.879 -1.691 -2.994; H 2.966 -2.897 -2.298; H 1.219 -3.058 -2.096; H 4.576 -0.843 -0.863; H 3.586 0.466 -1.517; H 3.856 0.351 0.222; H 1.718 -3.304 0.972; H 2.670 -2.083 1.818; H 3.444 -3.138 0.632; C 1.429 1.470 2.607; Si 0.469 2.449 1.294; C -0.408 3.842 2.243; C 1.740 3.272 0.166; H 2.044 0.678 2.172; H 0.758 1.009 3.337; H 2.098 2.143 3.151; H -1.139 3.462 2.962; H 0.334 4.422 2.802; H -0.931 4.528 1.572; H 2.347 2.531 -0.359; H 1.257 3.901 -0.585; H 2.414 3.904 0.751; Mg -2.066 1.833 0.346; C -5.359 2.811 -1.144; Si -4.136 3.383 0.185; C -3.704 5.182 -0.215; C -5.095 3.412 1.818; H -4.907 2.829 -2.138; H -6.235 3.467 -1.163; H -5.709 1.793 -0.957; H -4.614 5.789 -0.269; H -3.187 5.269 -1.173; H -3.060 5.618 0.552; H -5.437 2.415 2.104; H -4.481 3.799 2.634; H -5.978 4.054 1.731; C -3.421 -0.730 -2.029; Si -2.620 -0.843 -0.324; C -1.892 -2.592 -0.170; C -4.015 -0.767 0.962; H -3.930 0.226 -2.169; H -2.680 -0.833 -2.825; H -4.162 -1.525 -2.156; H -1.127 -2.788 -0.925; H -2.690 -3.330 -0.304; H -1.441 -2.770 0.810; H -4.580 0.167 0.911; H -3.634 -0.872 1.981; H -4.719 -1.586 0.786"}}, {"species": "Mg(SiMe3)2", "name": "bis(trimethylsilyl)magnesium", "formula": "C6H18MgSi2", "spin": "singlet", "starts_relaxed": {"by the learned potential": 32, "by DFT, until clearly higher": 1}, "in_PBE0-D3(BJ)": {"bonds_to_the_centre": [{"ligand": "SiMe3", "count": 2, "distances_Å": {"Mg–Si": 2.616}, "bond_order": 0.54, "relaxed_force_constant_N_per_m": 86, "ligand's_intrinsic_charge_e": -0.53}], "angles_degrees": {"Si–Mg–Si": [180]}, "centre's_charge_e": {"intrinsic": 1.06, "Bader": 1.34}, "dipole_moment_D": 0.0, "highest_filled_level_eV": -5.46, "orbital_gap_eV": 4.4, "zero_point_energy_kJ_per_mol": 582.4, "entropy_at_298_K_J_per_mol_K": 550, "strongest_harmonic_infrared_bands_[cm⁻¹,km/mol]": [[848, 607], [1260, 92], [3029, 124], [3109, 83], [3123, 65]], "atoms_Å": "Mg 0.000 0.000 0.000; C -0.160 -2.763 -2.556; Si 0.688 -2.352 -0.913; C 2.552 -2.487 -1.226; C 0.245 -3.751 0.284; H -1.248 -2.774 -2.454; H 0.152 -3.752 -2.907; H 0.093 -2.038 -3.332; H 3.126 -2.327 -0.310; H 2.801 -3.482 -1.607; H 2.890 -1.753 -1.962; H 0.547 -4.717 -0.132; H -0.831 -3.792 0.473; H 0.747 -3.631 1.247; C -2.409 2.341 1.708; Si -0.691 2.352 0.912; C 0.507 2.994 2.231; C -0.741 3.668 -0.450; H -2.662 3.339 2.079; H -2.455 1.650 2.554; H -3.181 2.044 0.995; H 0.186 3.978 2.588; H 1.521 3.097 1.837; H 0.552 2.325 3.093; H 0.234 3.791 -0.927; H -1.461 3.411 -1.231; H -1.033 4.636 -0.032"}}], "notes_on_the_results": {"remarks": ["The dimer is bridged by 2 SiMe3."]}, "run_times": ["search over shapes, conformers and spins, with the learned potential OrbMol-v2, 2 runs (27 to 54 atoms): 88 to 1,024 s each on 4 vCPUs (AMD EPYC).", "PBE0-D3(BJ) relaxations and vibrations, in the DFT code (54 atoms): 913 s on 32 vCPUs (Intel Xeon).", "single points in four functionals, with PBE0's charges and bond orders, in the DFT code (54 atoms): 390 s on 32 vCPUs (Intel Xeon).", "PBE0-D3(BJ) relaxations and vibrations, in the DFT code (27 atoms): 115 s on 16 vCPUs (Intel Xeon).", "single points in four functionals, with PBE0's charges and bond orders, in the DFT code (27 atoms): 99 s on 16 vCPUs (AMD EPYC)."]}